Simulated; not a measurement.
{"material": "amorphous Si₀.₉Ho₀.₁O₁.₉₅ on Si", "family": "amorphous insulators on silicon, germanium and other cubic channels", "design": {"channel": "Si", "host": "Si", "guest": "Ho", "share": 0.1, "nitrogen": 0}, "what": "one cell of amorphous Si₀.₉Ho₀.₁O₁.₉₅", "formula": "Ho4O76Si35", "method": "Quenched from the melt with the learned potential PET-MAD, which also gave the vibrations, and relaxed with its cell in r²SCAN (our DFT code). The gap with vibrations is from one snapshot, so its difference from the gap at rest is noisy. A gap is at Γ. It passes over one filled level for every 20 anions, and up to as many empty ones that are spread over fewer than ten atoms. The optical permittivity is from r²SCAN in VASP.", "check_against_measurements": {"summary": "This method failed its check, against internal photoemission from one group on 12 channels and photoemission from seven groups on silicon. Between channels, a change in the insulator's conduction edge over the channel's valence edge was 0.68 eV off (root mean square), where 0.5 was allowed and predicting no change gives 0.70. A change of insulator was 0.69 eV off for electrons, against 0.64, and 0.87 for holes, against 0.92. Without silica, both were about twice as far off as predicting no change. Against internal photoemission, the conduction edges of insulators other than silica lay 0.5 eV too low on silicon, on average, and 0.5 eV too high on germanium. Barriers for holes were 0.7 eV too high on average, and Al₂O₃'s and HfO₂'s on silicon 0.9 to 2.3 eV too high. Nine of the alloy channels weren't compared, SiGe among them. The channel's gap, which the barrier for electrons subtracts, is unchecked, as are the density, the permittivity and the bonds.", "properties": {}}, "known_limit": "Where our DFT code holds a lanthanide's 4f shell in the core, it uses pslibrary's PAW files with an added f projector. That projector was set by agreement with VASP, so a repeat in VASP isn't wholly independent.", "caveats": ["The learned potential treated Ho as Y. DFT has Ho with its 4f shell in the core, so the edges leave out any 4f levels.", "By our own rule, a cell is partly crystallised if its cations' strongest Bragg peak is over half a perfect crystal's. Glassy ones have 0.15 to 0.4 of it, and some lie between.", "The hybrid's gaps of these glasses can miss those of real films by about 2 eV either way. Silica's is 9.9 eV against a measured 8.9 (Afanas'ev and Stesmans, 2000)."], "quench_ps": 13.8, "partly_crystallised": false, "density_g_cm3": 2.765, "optical_permittivity_zz": 2.264, "gap_ev": {"r2scan": 5.053, "hse06": 6.081, "dielectric_dependent_pbe0": 8.734, "dielectric_dependent_pbe0_with_vibrations": 8.526}, "cations": {"Ho": {"anions_around": 6.25, "median_bond_angstrom": 2.269}, "Si": {"anions_around": 4.029, "median_bond_angstrom": 1.624}}, "largest_force_left_ev_angstrom": 0.051, "structure_from_learned_potential": {"lattice_angstrom": [[12.02, 0.0, 0.0], [0.0, 12.02, 0.0], [0.0, 0.0, 12.02]], "sites_fractional": [["O", 0.876, 0.1239, 0.9081], ["Ho", 0.1249, 0.2151, 0.7756], ["O", 0.7936, 0.9797, 0.6982], ["O", 0.7609, 0.2468, 0.7451], ["Si", 0.116, 0.3784, 0.5893], ["O", 0.6438, 0.9308, 0.8429], ["Si", 0.9088, 0.7571, 0.9233], ["O", 0.8323, 0.6509, 0.8879], ["Si", 0.5975, 0.9195, 0.9699], ["O", 0.8849, 0.3099, 0.3658], ["O", 0.4717, 0.9631, 0.9777], ["Si", 0.5007, 0.7199, 0.0579], ["O", 0.9497, 0.2173, 0.1747], ["Si", 0.6184, 0.0959, 0.1354], ["O", 0.0755, 0.6185, 0.3599], ["O", 0.6774, 0.104, 0.2559], ["Si", 0.1168, 0.8444, 0.7986], ["Si", 0.3987, 0.2253, 0.3824], ["O", 0.6776, 0.0227, 0.4601], ["Si", 0.3771, 0.8369, 0.2439], ["O", 0.2867, 0.8829, 0.5405], ["O", 0.3136, 0.4544, 0.2719], ["O", 0.4943, 0.9307, 0.5755], ["O", 0.1914, 0.3823, 0.6981], ["O", 0.4684, 0.4715, 0.9053], ["Si", 0.0356, 0.7476, 0.3633], ["O", 0.6036, 0.7882, 0.0028], ["O", 0.6909, 0.2345, 0.4364], ["Si", 0.1861, 0.8014, 0.5676], ["O", 0.0661, 0.7975, 0.2268], ["O", 0.5836, 0.391, 0.6987], ["Si", 0.8379, 0.6363, 0.3641], ["O", 0.49, 0.0829, 0.145], ["O", 0.8746, 0.5757, 0.478], ["O", 0.8069, 0.3843, 0.5543], ["O", 0.2551, 0.2925, 0.8846], ["O", 0.0428, 0.4074, 0.2568], ["Si", 0.6276, 0.5431, 0.4084], ["Si", 0.3842, 0.0225, 0.0677], ["O", 0.395, 0.7278, 0.9744], ["O", 0.5079, 0.5386, 0.3478], ["Si", 0.3612, 0.6268, 0.572], ["Si", 0.1698, 0.712, 0.1655], ["O", 0.4295, 0.554, 0.6718], ["Ho", 0.8626, 0.0949, 0.0825], ["Si", 0.9867, 0.2843, 0.281], ["O", 0.6095, 0.5473, 0.5435], ["O", 0.8429, 0.8728, 0.9009], ["O", 0.1889, 0.7502, 0.0409], ["O", 0.8062, 0.3242, 0.9413], ["O", 0.0092, 0.4554, 0.598], ["Si", 0.6256, 0.2696, 0.7488], ["O", 0.2852, 0.1834, 0.4484], ["O", 0.8959, 0.5716, 0.2576], ["Si", 0.8561, 0.2399, 0.8438], ["Si", 0.1648, 0.2425, 0.451], ["O", 0.2692, 0.9712, 0.9943], ["O", 0.4413, 0.7252, 0.5345], ["O", 0.1081, 0.8489, 0.6655], ["O", 0.1052, 0.8059, 0.458], ["Si", 0.4161, 0.857, 0.5043], ["Si", 0.2681, 0.7113, 0.9354], ["O", 0.5985, 0.269, 0.883], ["Si", 0.3316, 0.3534, 0.1818], ["Si", 0.1461, 0.0072, 0.9724], ["O", 0.0209, 0.7644, 0.8482], ["O", 0.0835, 0.214, 0.3499], ["O", 0.501, 0.1416, 0.3915], ["O", 0.6393, 0.5922, 0.7606], ["O", 0.6362, 0.4136, 0.0445], ["O", 0.7018, 0.4372, 0.3719], ["O", 0.6735, 0.9941, 0.0592], ["O", 0.4318, 0.3928, 0.1042], ["Si", 0.7717, 0.3384, 0.4312], ["Si", 0.5145, 0.4695, 0.0289], ["O", 0.239, 0.6795, 0.6043], ["O", 0.3414, 0.9479, 0.1792], ["O", 0.4304, 0.3494, 0.4288], ["O", 0.9023, 0.7574, 0.3682], ["O", 0.5613, 0.1766, 0.6832], ["Si", 0.244, 0.23, 0.003], ["O", 0.1019, 0.2334, 0.5774], ["Si", 0.9785, 0.867, 0.1296], ["Ho", 0.6315, 0.0242, 0.6292], ["O", 0.9735, 0.284, 0.7945], ["Si", 0.3948, 0.4705, 0.3794], ["O", 0.1097, 0.5915, 0.1604], ["Si", 0.8808, 0.4929, 0.583], ["O", 0.7565, 0.7696, 0.7286], ["O", 0.2364, 0.7963, 0.835], ["O", 0.8864, 0.9408, 0.1821], ["O", 0.3327, 0.5407, 0.4744], ["Si", 0.7657, 0.6415, 0.7679], ["O", 0.1356, 0.1457, 0.9711], ["O", 0.2727, 0.7429, 0.2452], ["Si", 0.6804, 0.3041, 0.9841], ["O", 0.2256, 0.3206, 0.1024], ["O", 0.3595, 0.2441, 0.2549], ["O", 0.4762, 0.7764, 0.1772], ["O", 0.1082, 0.9747, 0.8439], ["Si", 0.5691, 0.5201, 0.6703], ["O", 0.1741, 0.3792, 0.4667], ["O", 0.9436, 0.7601, 0.0541], ["Ho", 0.3197, 0.457, 0.8179], ["O", 0.7038, 0.6474, 0.3632], ["O", 0.2416, 0.5874, 0.8981], ["Si", 0.0288, 0.5387, 0.2571], ["O", 0.3449, 0.1524, 0.0354], ["O", 0.0539, 0.956, 0.0573], ["O", 0.5301, 0.5924, 0.0811], ["Si", 0.766, 0.8921, 0.79], ["O", 0.416, 0.8623, 0.3688], ["O", 0.8408, 0.5598, 0.6912], ["Si", 0.6372, 0.1207, 0.3856], ["O", 0.6848, 0.2001, 0.0735]]}, "structure_after_r2scan": {"lattice_angstrom": [[11.848, -0.082, -0.166], [-0.082, 11.982, -0.047], [-0.166, -0.047, 12.096]], "sites_fractional": [["O", 0.8704, 0.1238, 0.9062], ["Ho", 0.1258, 0.2148, 0.7697], ["O", 0.7891, 0.9818, 0.7037], ["O", 0.7525, 0.2405, 0.7416], ["Si", 0.1187, 0.3761, 0.5859], ["O", 0.641, 0.9255, 0.8496], ["Si", 0.9103, 0.7568, 0.9225], ["O", 0.8315, 0.6496, 0.8871], ["Si", 0.5968, 0.9188, 0.9748], ["O", 0.8816, 0.3097, 0.366], ["O", 0.4694, 0.9607, 0.9822], ["Si", 0.5043, 0.7208, 0.0714], ["O", 0.9421, 0.2193, 0.1721], ["Si", 0.622, 0.1049, 0.1326], ["O", 0.0792, 0.6215, 0.3597], ["O", 0.6818, 0.1176, 0.2535], ["Si", 0.1187, 0.8411, 0.7993], ["Si", 0.3955, 0.2231, 0.3787], ["O", 0.6746, 0.014, 0.4464], ["Si", 0.3807, 0.8418, 0.2493], ["O", 0.2948, 0.8847, 0.553], ["O", 0.3076, 0.4527, 0.2693], ["O", 0.5094, 0.9254, 0.5831], ["O", 0.1958, 0.3786, 0.6953], ["O", 0.4643, 0.4744, 0.9175], ["Si", 0.0394, 0.7507, 0.3621], ["O", 0.6061, 0.7898, 0.0145], ["O", 0.6939, 0.2263, 0.4482], ["Si", 0.19, 0.8027, 0.5699], ["O", 0.0676, 0.8003, 0.2266], ["O", 0.5744, 0.3868, 0.6957], ["Si", 0.8391, 0.6363, 0.3636], ["O", 0.4924, 0.0905, 0.1429], ["O", 0.8785, 0.5762, 0.4768], ["O", 0.8085, 0.3855, 0.5557], ["O", 0.2544, 0.2956, 0.8808], ["O", 0.0416, 0.4072, 0.2597], ["Si", 0.6258, 0.5395, 0.4077], ["Si", 0.3836, 0.0246, 0.0687], ["O", 0.3947, 0.7256, 0.9887], ["O", 0.5038, 0.5383, 0.3461], ["Si", 0.3608, 0.626, 0.5692], ["Si", 0.1698, 0.713, 0.1655], ["O", 0.4286, 0.5537, 0.6698], ["Ho", 0.8641, 0.0909, 0.0776], ["Si", 0.9815, 0.2844, 0.2804], ["O", 0.6083, 0.5429, 0.5417], ["O", 0.8458, 0.8734, 0.9], ["O", 0.1855, 0.7491, 0.0411], ["O", 0.8077, 0.3284, 0.9316], ["O", 0.0145, 0.4568, 0.5963], ["Si", 0.6159, 0.2661, 0.748], ["O", 0.2834, 0.1785, 0.4448], ["O", 0.8941, 0.5706, 0.2583], ["Si", 0.8535, 0.2378, 0.839], ["Si", 0.1622, 0.2381, 0.4492], ["O", 0.2633, 0.9716, 0.0012], ["O", 0.4425, 0.7235, 0.5306], ["O", 0.1092, 0.8437, 0.6665], ["O", 0.112, 0.8118, 0.4564], ["Si", 0.4224, 0.8579, 0.5098], ["Si", 0.2678, 0.7101, 0.9401], ["O", 0.5946, 0.2728, 0.8815], ["Si", 0.3318, 0.3526, 0.1805], ["Si", 0.1409, 0.0091, 0.9706], ["O", 0.0221, 0.7604, 0.8481], ["O", 0.0777, 0.2099, 0.3476], ["O", 0.5005, 0.1414, 0.3863], ["O", 0.6416, 0.5862, 0.7573], ["O", 0.6437, 0.4181, 0.0437], ["O", 0.6945, 0.4293, 0.3736], ["O", 0.6758, 0.9997, 0.0608], ["O", 0.4417, 0.3903, 0.1157], ["Si", 0.7705, 0.3354, 0.4345], ["Si", 0.5184, 0.4711, 0.0387], ["O", 0.2393, 0.6785, 0.6023], ["O", 0.347, 0.9518, 0.1823], ["O", 0.428, 0.3481, 0.4258], ["O", 0.9044, 0.7584, 0.3673], ["O", 0.548, 0.1712, 0.6841], ["Si", 0.2444, 0.2322, 0.9971], ["O", 0.1004, 0.2308, 0.574], ["Si", 0.9774, 0.8685, 0.1295], ["Ho", 0.6417, 0.0369, 0.616], ["O", 0.9715, 0.278, 0.7873], ["Si", 0.3905, 0.4693, 0.3777], ["O", 0.1078, 0.5917, 0.1617], ["Si", 0.8849, 0.4957, 0.5822], ["O", 0.7538, 0.7697, 0.7287], ["O", 0.2404, 0.7965, 0.8396], ["O", 0.8847, 0.9403, 0.1817], ["O", 0.3298, 0.5385, 0.4725], ["Si", 0.7675, 0.6414, 0.7651], ["O", 0.133, 0.1476, 0.9642], ["O", 0.2755, 0.7456, 0.2456], ["Si", 0.6836, 0.3091, 0.98], ["O", 0.2265, 0.3234, 0.095], ["O", 0.3519, 0.241, 0.2523], ["O", 0.4829, 0.7803, 0.1892], ["O", 0.1053, 0.9712, 0.8432], ["Si", 0.5673, 0.516, 0.666], ["O", 0.175, 0.3754, 0.4647], ["O", 0.945, 0.7601, 0.0534], ["Ho", 0.3207, 0.4594, 0.8181], ["O", 0.7032, 0.6432, 0.3636], ["O", 0.2404, 0.5867, 0.8976], ["Si", 0.0288, 0.5389, 0.258], ["O", 0.3462, 0.1541, 0.0289], ["O", 0.0466, 0.9622, 0.0556], ["O", 0.5354, 0.5934, 0.0947], ["Si", 0.7609, 0.8922, 0.7923], ["O", 0.4142, 0.871, 0.3758], ["O", 0.8466, 0.565, 0.6884], ["Si", 0.6377, 0.119, 0.3802], ["O", 0.6897, 0.2053, 0.0684]]}, "run_times": ["r²SCAN and HSE06 on the channel's crystal in our DFT code (8 atoms): 26 s on 16 vCPUs (Intel Xeon).", "melt, quench and vibrations of the glass with PET-MAD, 6 runs (115 atoms): 1,109 to 2,383 s each on 4 vCPUs (AMD EPYC, Intel Xeon).", "r²SCAN relaxation of the glass in our DFT code, 6 runs (115 atoms): 134 to 605 s each on 16 vCPUs (AMD EPYC, Intel Xeon).", "levels of the glass in our DFT code, once with HSE06 and twice with dielectric-dependent PBE0, 6 runs (115 atoms): 195 to 886 s each on 16 vCPUs (AMD EPYC, Intel Xeon).", "melt and quench of the insulator on the channel with PET-MAD, 10 runs (228 atoms): 553 to 1,497 s each on 16 vCPUs (AMD EPYC, Intel Xeon).", "r²SCAN relaxation of the stack in our DFT code, 10 runs (228 atoms): 93 to 312 s each on 16 vCPUs (AMD EPYC, Intel Xeon)."]}